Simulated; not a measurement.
{"property": "migration barrier, by several methods", "host": "Si3N4", "host_structure": "β-phase", "defect": "interstitial P", "charge": -1, "unpaired_electrons": 0, "definition": "The highest point of the lowest path that was found on which the guest can travel without end in at least one direction, counted from the defect's lowest form (a form is a relaxed local minimum), at a fixed charge and spin. As for diffusion in equilibrium, the path needn't pass through that form, though a guest that starts there has to get out of it first. The guest may take a host atom's site while that atom stays beside it (within 3.3 Å for the lowest form, unless the path has a lower one, and about 4.3 Å on the way, or 0.3 Å more in the larger cell). It leaves out the energy to form the defect, and any trapping at others. That path is r²SCAN's, for travel along [0 0 1]. A rough first look in r²SCAN tried the charges +5, +3, +1 and −1, and set aside +5, for which it had no lowest form that held its carriers. This one was taken as the lowest of the rest over part of the gap. It needn't be the stable one at a given Fermi level.", "in_every_method": "The structures are r²SCAN's, in fixed supercells on the host's r²SCAN lattice, and the other methods' values are at those. A method shares the doubts of those that it builds on. There is no zero-point, thermal or spin–orbit term, and the two functionals have no added dispersion term. The values are for supercells with no spin polarisation, and a state with opposite moments on two parts of the defect can be lower. A charged cell has a uniform background, and no correction, which would nearly cancel in a barrier.", "check_against_measurements": "Only the two functionals were set against measurements of anything like this defect. The search can miss a lower form or path, which no later method would mend, and a measured barrier can include trapping or be along a harder direction.", "methods": [{"method": "r²SCAN", "program": "dft", "how": "Plane-wave PAW DFT, on the host's r²SCAN lattice, with the supercell fixed and all atoms free. Forms were relaxed from many starts and joined by climbing-image elastic bands, in r²SCAN at 420 eV, in 126 sites with one mean-value k-point. The search then went on from its low forms and hops in 280 sites with the Γ point. In all it took 68 relaxations and 48 bands in r²SCAN. r²SCAN's barrier is from single points on the deciding structures, at 520 eV with one mean-value k-point. Those runs were made earlier, and aren't among the times below.", "known_error": "It missed 10 loosely measured barriers of interstitials, most in nitrides, by 0.43 eV on average (at worst 1.15 too low).", "barrier_eV": 0.71}, {"method": "HSE06", "program": "dft", "how": "r²SCAN's value, plus the change from r²SCAN to HSE06 in self-consistent single points, in 126 sites at 520 eV with one mean-value k-point.", "known_error": "With its own structures it did about as well as r²SCAN on those.", "barrier_eV": 0.7}, {"method": "RPA+ on r²SCAN's orbitals", "program": "dft", "how": "r²SCAN's value, plus the change from r²SCAN to exact exchange with random-phase correlation and a local short-range correction, evaluated once on r²SCAN's orbitals. That is for the whole cell of 126 sites at 500 eV, without the cores' correlation, at the one k-point (½, ½, 0).", "known_error": "It wasn't checked on this sort of defect, and was no nearer than r²SCAN to other guests' measured barriers. Another k-point moved its change by up to 0.24 eV in a test with a small gap, and by 0.03 or less in four others.", "barrier_eV": 0.64, "each_run_with_its_scf": ["28.1 minutes on 32 vCPUs, with 24 GiB", "26.8 minutes on 32 vCPUs, with 24 GiB"]}, {"method": "RPA+ on HSE06's orbitals", "program": "dft", "how": "HSE06's value, plus the change from HSE06 to exact exchange with random-phase correlation and a local short-range correction, evaluated once on HSE06's orbitals. That is for the whole cell of 126 sites at 500 eV, without the cores' correlation, at the one k-point (½, ½, 0).", "known_error": "It wasn't checked on this sort of defect, and was no nearer than r²SCAN to other guests' measured barriers. Other k-points moved its change by up to 0.05 eV in five hops in Si and Ge.", "barrier_eV": 0.64, "each_run_with_its_scf": ["31.4 minutes on 32 vCPUs, with 32 GiB", "31.4 minutes on 32 vCPUs, with 32 GiB"]}, {"method": "CCSD(T) embedded in RPA+", "program": "dft", "how": "The value in RPA+ on HSE06's orbitals, plus the change when coupled cluster with singles, doubles and perturbative triples replaces it for 62 electrons on and around 1 P, 7 N and 7 Si, in the same cell and at the same k-point. It keeps about 8 to 11 virtual natural orbitals for each occupied one, with an MP2 correction for more. The rest of the crystal stays in RPA+.", "known_error": "It wasn't checked on this sort of defect, and was no nearer than r²SCAN to other guests' measured barriers. A larger region or more virtual orbitals moved it by up to 0.03 eV in five simple closed-shell hops.", "barrier_eV": 0.67, "each_run_with_its_scf_and_rpa": ["65.4 minutes on 32 vCPUs, with 40 GiB", "80.0 minutes on 32 vCPUs, with 39 GiB"]}], "warnings_in_those_runs": {"correlation_precision": "With these settings, the correlated method runs partly below double precision."}, "structures": {"about": "r²SCAN's places in the smaller cell, in Å, of the atoms near the change, at the minimum and then at the saddle, where like atoms are paired by nearness. The saddle needn't lie beside the minimum, so the arrows needn't show a single hop, and an atom's periodic image may be nearer to the guest than the place that is shown. A star marks CCSD(T)'s region.", "unit_cell_ang": [[7.605, 0.0, 0.0], [-3.803, 6.587, 0.0], [0.0, 0.0, 2.906]], "supercell_ang": [[0.0, 0.0, 8.717], [0.0, 13.173, 0.0], [-11.408, -6.587, 0.0]], "atoms": ["P* 0.00 0.00 0.00 → 0.38 0.06 0.69", "N* -0.99 -1.75 -0.01 → -0.92 -1.73 0.05", "Si* -1.92 1.18 -0.01 → -2.01 1.32 0.03", "N* 1.76 2.17 1.44 → 1.71 2.07 1.39", "Si* 2.82 -1.00 1.44 → 2.64 -0.96 1.37", "Si* 0.64 -2.53 -0.01 → 0.66 -2.56 0.01", "N* -0.72 2.53 -0.01 → -0.77 2.56 -0.03", "Si* -1.87 -1.31 1.50 → -1.81 -1.29 1.52", "Si* -1.88 -1.32 -1.51 → -1.81 -1.32 -1.44", "N* 1.47 -2.12 1.46 → 1.53 -2.34 1.49", "N* 2.91 -0.04 -0.01 → 3.07 -0.02 -0.09", "N* -2.34 0.35 1.53 → -2.31 0.38 1.50", "N* -2.33 0.35 -1.55 → -2.04 0.38 -1.44", "Si* 2.60 1.68 -0.01 → 2.60 1.65 -0.07", "Si* 0.15 2.86 1.44 → 0.12 2.85 1.42", "N 1.47 -2.12 -1.48 → 1.46 -2.06 -1.45", "N 1.76 2.17 -1.45 → 1.75 2.16 -1.50", "Si 0.15 2.86 -1.46 → 0.15 2.87 -1.47", "N 2.75 -0.05 2.89 → 2.76 -0.06 2.88", "N -0.99 -1.80 2.90 → -0.99 -1.85 2.94"]}, "run_times": ["r²SCAN single point, in the DFT code, 2 runs (127 atoms): 13 s each on 16 vCPUs (AMD EPYC).", "HSE06 single point, in the DFT code, 2 runs (127 atoms): 53 to 61 s each on 16 vCPUs (AMD EPYC).", "RPA+ single point on r²SCAN's orbitals, in the DFT code, 2 runs (127 atoms): 1,608 to 1,686 s each on 32 vCPUs (AMD EPYC).", "RPA+ single point on HSE06's orbitals, in the DFT code, 2 runs (127 atoms): 1,886 to 1,888 s each on 32 vCPUs (AMD EPYC).", "CCSD(T) within RPA+ single point on HSE06's orbitals, in the DFT code, 2 runs (127 atoms): 3,924 to 4,803 s each on 32 vCPUs (AMD EPYC)."]}